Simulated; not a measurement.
{"formula": "NbPtGa", "space_group": "F-43m", "property": "lattice thermal conductivity", "of": {"temperature_K": 300}, "method": {"name": "the phonons' Boltzmann equation with three-phonon, four-phonon and isotope scattering, and wave-like tunnelling between branches, on forces from r²SCAN", "program": "The DFT code, phono3py 4.13 and FourPhonon 1.3, with our own scripts for the force constants", "known_error": "In our test of r²SCAN near 300 K on 44 crystals that are bonded in three dimensions, it lay typically 13% above single crystals' measured values and 50% above polycrystals', and one in ten was off by a factor of 2."}, "notes": ["The conductivity is a mean over directions, for the perfect lattice as it is at 0 K, whether or not that survives to this temperature.", "The force constants were fitted to the forces in 78 randomly displaced supercells, with Born charges found by perturbation theory with r²SCAN.", "The strongest bonds set the cubic forces' share, which says little of a loosely held atom.", "The carriers' medians are weighted by the heat that each mode carries, and that of the free path needn't be the product of the other two. These medians follow whichever modes still carry the heat, so more scattering can raise them.", "Branches are counted from the lowest at each wavevector.", "The phonons' mesh has 4,913 wavevectors, and a listed mode's share of the heat is that of all its equivalent wavevectors together. The modes nearest Γ also stand for the longer waves that the mesh misses, so their shares, and those of the lowest frequencies, depend on the mesh.", "Tunnelling between branches is in the conductivity, and is left out of the shares of the heat and of the medians.", "The grains' walls are taken to scatter every phonon.", "The crystal is taken as perfectly ordered, and any mixing of its elements on one kind of site, as in a solid solution, would usually lower the conductivity, and greatly if their masses differ widely.", "Wavevectors q are in the reciprocal axes of the conventional cell.", "The values leave out spin–orbit coupling.", "The remaining notes are on the crystal's structure and ground state.", "In an intermetallic compound, boride, carbide or silicide of a transition metal, the gap in r²SCAN can be too wide as well as too narrow.", "With spin–orbit coupling a gap in r²SCAN is usually too narrow, so it needn't be nearer the real one than the gap without."], "structure": {"cell": {"a": 6.027}, "sites": [["Nb", "4a", 0, 0, 0], ["Pt", "4c", 0.25, 0.25, 0.25], ["Ga", "4b", 0.5, 0.5, 0.5]], "relaxed_in": "r²SCAN", "starting_structure": "a calculated one from the Alexandria database"}, "values": {"conductivity_W_per_m_K": 26, "isotopically_pure_conductivity_W_per_m_K": 27, "conductivity_in_100_nm_grains_W_per_m_K": 13, "frequency_below_which_heat_is_carried_in_100_nm_grains_cm-1": {"50%": 95, "90%": 174}, "percent_of_heat_by_the_lowest_three_branches_in_100_nm_grains": 83, "lattice_thermal_diffusivity_mm2_per_s": 12, "isochoric_heat_capacity_MJ_per_m3_K": 2.13, "heat_carriers": {"median_free_path_nm": 80, "median_speed_km_per_s": 2.4, "median_lifetime_ps": 25, "percent_of_heat_capacity_that_carries_half_the_heat": 2.7}, "frequency_below_which_heat_is_carried_cm-1": {"50%": 71, "90%": 147}, "percent_of_heat_by_frequency_cm-1": {"0 to 20": 8, "20 to 40": 17, "40 to 60": 15, "60 to 80": 16, "80 to 100": 14, "100 to 120": 12, "120 to 140": 5, "140 to 160": 3, "160 to 180": 4, "over 180": 4}, "percent_of_heat_by_branch": {"1": 29, "2": 28, "3": 34, "4": 3, "5": 2, "6": 3, "7 to 9": 2}, "modes_that_carry_the_most_heat": [{"branch": 3, "at": "q = (1/17, 1/17, 1/17)", "equivalent_wavevectors": 8, "frequency_cm-1": 30, "speed_km_per_s": 5.2, "lifetime_ps": 240, "percent_of_heat": 5.5}, {"branch": 3, "at": "q = (2/17, 0, 0)", "equivalent_wavevectors": 6, "frequency_cm-1": 31, "speed_km_per_s": 4.7, "lifetime_ps": 220, "percent_of_heat": 2.9}, {"branch": 3, "at": "q = (3/17, 1/17, 1/17)", "equivalent_wavevectors": 24, "frequency_cm-1": 54, "speed_km_per_s": 4.8, "lifetime_ps": 64, "percent_of_heat": 2.8}, {"branch": 3, "at": "q = (2/17, 2/17, 0)", "equivalent_wavevectors": 12, "frequency_cm-1": 47, "speed_km_per_s": 5.0, "lifetime_ps": 95, "percent_of_heat": 2.3}, {"branch": 2, "at": "q = (1/17, 1/17, 1/17)", "equivalent_wavevectors": 8, "frequency_cm-1": 14, "speed_km_per_s": 2.4, "lifetime_ps": 430, "percent_of_heat": 2.2}, {"branch": 1, "at": "q = (1/17, 1/17, 1/17)", "equivalent_wavevectors": 8, "frequency_cm-1": 14, "speed_km_per_s": 2.4, "lifetime_ps": 430, "percent_of_heat": 2.2}, {"branch": 2, "at": "q = (2/17, 0, 0)", "equivalent_wavevectors": 6, "frequency_cm-1": 19, "speed_km_per_s": 2.9, "lifetime_ps": 320, "percent_of_heat": 1.6}, {"branch": 1, "at": "q = (2/17, 0, 0)", "equivalent_wavevectors": 6, "frequency_cm-1": 19, "speed_km_per_s": 2.9, "lifetime_ps": 320, "percent_of_heat": 1.6}], "heat_capacity_weighted_anharmonic_linewidth_percent_of_frequency": 0.29, "cubic_forces_at_classical_thermal_displacements_percent_of_harmonic": 13, "four_phonon_percent_of_heat_carrying_phonons_scattering": 5, "tunnelling_percent_of_conductivity": 1}, "ground_state": {"method": "r²SCAN", "program": "dft", "energy_above_hull_meV_per_atom": 0, "magnetic_order": "none"}, "notes_on_the_results": {"notes": ["The conductivity would be 5% higher without four-phonon scattering, and 2% lower in the relaxation-time approximation.", "Our own correction for the longest sound waves, which phono3py's mesh samples poorly, gives 8% of the conductivity.", "By the fitted force constants, the lowest optical mode at Γ is 188 cm⁻¹, with 80% of its kinetic energy on Ga and 11% on Pt; and the lowest mode of the waves that double the cell, at L, is 89 cm⁻¹, moving the atoms mostly across the wavevector, with 71% of its kinetic energy on Pt, 16% on Nb and 13% on Ga. A mode can be low because its atoms are heavy, so these shares needn't show which atom is held most loosely.", "A separate calculation of its harmonic spectrum, by frozen waves, found no imaginary mode at its own wavevectors."]}, "run_times": {"this_property": ["Drawing of randomly displaced supercells: 1 s on 4 vCPUs (Intel Xeon).", "r²SCAN single point, 76 runs: from 14 s (18 atoms, 18 k-points) to 39 s (30 atoms, 16 k-points) on 4 vCPUs (AMD EPYC), summing to 30 min.", "r²SCAN single point, 6 runs (30 atoms): from 12 s (18 k-points) to 24 s (36 k-points) on 16 vCPUs (AMD EPYC), summing to 1.9 min.", "r²SCAN DFPT permittivity and Born charges with their ground state (3 atoms, 9×9×9 k-mesh, 11×11×11 k-mesh for the density and further k-points of its own for the field's response): 25 s on 4 vCPUs (AMD EPYC).", "phono3py and FourPhonon, phonon Boltzmann transport with three-phonon scattering and randomly sampled four-phonon processes, after a fit of force constants to given forces (3 atoms, 4,913 three-phonon q-points): 77 s on 16 vCPUs (AMD EPYC).", "Together these used 2.9 vCPU-hours."]}}